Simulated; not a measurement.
{"formula": "AcPd4Cd", "space_group": "F-43m", "property": "orbital make-up of the electronic states", "method": {"name": "r²SCAN, with Löwdin's projections of the states", "program": "our DFT code", "known_error": "In our tests on 61 crystals, our DFT code and VASP agreed within 0.05 eV on a centre and 1 point on a share nine times in ten, but another choice of orbitals often changes a share by 10 to 60% of itself, and typically moves a centre by 0.1 eV, or by 0.3 for an early metal's d and 0.7 for a metal's p."}, "notes": ["Our DFT code projects the states on free atoms' orbitals, made orthogonal by Löwdin's method, and our own script averages over energy, so counts and shares are approximate.", "A shell's centre is the mean energy of the middle 80% of its filled states, over all its element's atoms, and its marks are the means around their 10% and 90% points. Its count includes its share of the bonds, so a formally empty shell has one too.", "In our tests against measurement (in arXiv:1505.05245 and arXiv:2007.11150), r²SCAN put the d states of Zn and Cd 1.6 to 3.2 eV too high.", "Energies are from the Fermi level, and states are counted down to −12 eV, or −17 for Ac 6d and Cd 4d. A shell may have gaps between its marks, so its centre is a mean and needn't be a level. Weight in a distant band can pull a mark far out, and the centre too.", "Densities of states are of both spins, and are converged to about 5%, except beside narrow peaks and in dips. Those at the Fermi level are averaged over about 0.1 eV, so beside a steep edge they take in its tail.", "The rest of the states lies in shells that aren't named, such as most elements' outer s, or in no orbital, as between the atoms. Most metals' empty p shells aren't projected on, so their neighbours' counts and shares take in part of that weight.", "The d shell of Ac is wide enough to take in part of the neighbours' states, so its weight in the filled states and at the Fermi level can be too high.", "The f shell of Ac is empty in the free atom, so its count is mixed in from other states, and its weight in the filled states and at the Fermi level depends much on the projection.", "The values leave out spin–orbit coupling."], "values": {"filled_shells": {"Ac 6d": {"electrons_per_atom": 2.5, "centre_eV": -2.51, "lower_mark_eV": -4.8, "upper_mark_eV": -0.5}, "Ac 5f": {"electrons_per_atom": 0.5, "centre_eV": -2.42, "lower_mark_eV": -4.8, "upper_mark_eV": -0.5}, "Pd 4d": {"electrons_per_atom": 9.3, "centre_eV": -2.5, "lower_mark_eV": -4.1, "upper_mark_eV": -1.0}, "Cd 4d": {"electrons_per_atom": 9.9, "centre_eV": -8.9, "lower_mark_eV": -8.9, "upper_mark_eV": -8.9}}, "states_at_the_fermi_level_per_eV_per_atom": 0.47, "mean_states_per_eV_per_atom_in_ranges_from_the_fermi_level": {"−1.5 to 0 eV": 1.09, "−0.3 to 0 eV": 0.53, "0 to 0.3 eV": 0.32, "0 to 1.5 eV": 0.35}, "shares_at_the_fermi_level_percent": {"Pd 4d": 72, "Ac 6d": 9, "Ac 5f": 3, "the rest": 15}, "states_at_the_fermi_level_per_eV_per_atom_of_its_element": {"Ac 6d": 0.27, "Ac 5f": 0.091, "Pd 4d": 0.51, "Cd 4d": 0.003}}, "structure": {"cell": {"a": 7.757}, "sites": [["Ac", "4a", 0, 0, 0], ["Pd", "16e", 0.6241, 0.6241, 0.6241], ["Cd", "4c", 0.25, 0.25, 0.25]], "relaxed_in": "r²SCAN", "starting_structure": "a calculated one from the Open Quantum Materials Database"}, "ground_state": {"method": "r²SCAN", "program": "our DFT code", "energy_above_hull_meV_per_atom": 9, "magnetic_order": "none"}, "notes_on_the_results": {"notes": ["Within 1.5 eV of the Fermi level the density of states, per eV and atom and averaged over about 0.1 eV, is highest (3.59) at the lower end of that range. Within 1.5 eV of the Fermi level it is lowest (0.18) at +0.35 eV."]}, "run_times": {"this_property": ["Our DFT code, r²SCAN single point with density of states (6 atoms, 8×8×8 k-mesh, 15×15×15 k-mesh for the density of states): 51 s on 4 vCPUs (Intel Xeon)."]}}